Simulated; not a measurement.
{"formula": "InTaO4", "space_group": "P2/c", "property": "formation and cohesive energy", "units": {"formation energy": "eV per atom", "cohesive energy": "eV per atom"}, "notes": ["The measured volume is a single paper's, mostly at room temperature, and other papers' can differ from it by 1 or 2%.", "These energies are for 0 K, without zero-point motion, and without spin–orbit coupling unless their method names it.", "The starting structure is a measured one from the Crystallography Open Database, with 12 atoms in the primitive cell.", "A method without structure_from relaxed the crystal itself. Its time sums all of its runs on this crystal, with any search of magnetic orders. A method with structure_from starts from that ground state, whose runs its time leaves out, and so does one with relaxed_again_from, which then relaxes the crystal by its own method. Runs on elements and free atoms, which many crystals share, are mostly left out too. Machines differ, so like runs' times can differ severalfold. K-points are counted before symmetry."], "calculated": {"the local density approximation": [{"method": "LDA", "program": "our DFT code", "notes": ["Its PAW files were made for PBE, and in tests two programs' LDA formation energies typically differed by 0.01 eV per atom, and by 0.02 in oxides."], "values": {"formation energy": -2.675}, "vCPU_hours": 0.089, "longest_run": "Our DFT code, LDA single point with band energies (12 atoms, 72 k-points, bands at 149 k-points): 32 s on 4 vCPUs (Intel Xeon)"}], "GGAs": [{"method": "BLYP", "program": "our DFT code", "values": {"formation energy": -2.435}, "vCPU_hours": 0.062, "longest_run": "Our DFT code, BLYP relaxation (12 atoms, 72 k-points, 10 steps): 21 s on 4 vCPUs (AMD EPYC)"}, {"method": "PBE", "program": "VASP 6.6.1", "values": {"formation energy": -2.337}}, {"method": "PBE", "program": "our DFT code", "values": {"formation energy": -2.337}, "vCPU_hours": 0.068, "longest_run": "Our DFT code, PBE single point with band energies (12 atoms, 60 k-points, bands at 149 k-points): 29 s on 4 vCPUs (Intel Xeon)"}, {"method": "PBEsol", "program": "our DFT code", "values": {"formation energy": -2.414}, "vCPU_hours": 0.11, "longest_run": "Our DFT code, PBEsol relaxation (12 atoms, 72 k-points, 6 steps): 56 s on 4 vCPUs (Intel Xeon)"}, {"method": "PBEsol", "program": "VASP 6.6.1", "values": {"formation energy": -2.419}}, {"method": "revPBE", "program": "our DFT code", "values": {"formation energy": -2.183}, "vCPU_hours": 0.091, "longest_run": "Our DFT code, revPBE single point (12 atoms, 72 k-points, spin-polarised): 32 s on 4 vCPUs (Intel Xeon)"}, {"method": "RPBE", "program": "our DFT code", "values": {"formation energy": -2.174}, "vCPU_hours": 0.12, "longest_run": "Our DFT code, RPBE relaxation (12 atoms, 72 k-points, 8 steps): 74 s on 4 vCPUs (Intel Xeon)"}], "GGAs with dispersion forces": [{"method": "BEEF-vdW", "program": "VASP 6.6.1", "values": {"formation energy": -2.356}}, {"method": "optB86b-vdW", "program": "VASP 6.6.1", "values": {"formation energy": -2.516}}, {"method": "optB88-vdW", "program": "VASP 6.6.1", "values": {"formation energy": -2.593}}, {"method": "PBE+D3", "program": "our DFT code", "values": {"formation energy": -2.381}, "vCPU_hours": 0.098, "longest_run": "Our DFT code, PBE+D3 relaxation (12 atoms, 72 k-points, 8 steps): 54 s on 4 vCPUs (Intel Xeon)"}, {"method": "rev-vdW-DF2", "program": "VASP 6.6.1", "values": {"formation energy": -2.501}}, {"method": "revPBE+D3", "program": "our DFT code", "values": {"formation energy": -2.282}, "vCPU_hours": 0.14, "longest_run": "Our DFT code, revPBE+D3 relaxation (12 atoms, 72 k-points, 6 steps): 52 s on 4 vCPUs (Intel Xeon)"}, {"method": "rVV10", "program": "VASP 6.6.1", "values": {"formation energy": -2.534}}, {"method": "vdW-DF-cx", "program": "VASP 6.6.1", "values": {"formation energy": -2.454}}, {"method": "vdW-DF2", "program": "VASP 6.6.1", "values": {"formation energy": -2.623}}, {"method": "vdW-DF3-opt2", "program": "VASP 6.6.1", "values": {"formation energy": -2.536}}], "meta-GGAs": [{"method": "LAK", "program": "VASP 6.6.1", "values": {"formation energy": -2.747}}, {"method": "MS2", "program": "VASP 6.6.1", "values": {"formation energy": -2.374}}, {"method": "revTPSS", "program": "VASP 6.6.1", "notes": ["In our tests this functional took one or more elements, which it isn't run on, to energies that seem too low by over 0.1 eV per atom. A compound could do the same."], "values": {"formation energy": -2.352}}, {"method": "r²SCAN", "program": "our DFT code", "values": {"formation energy": -2.632, "cohesive energy": 6.25}, "vCPU_hours": 0.11, "longest_run": "Our DFT code, r²SCAN relaxation (12 atoms, 72 k-points, 5 steps): 29 s on 4 vCPUs (AMD EPYC)"}, {"method": "r²SCAN", "program": "VASP 6.6.1", "values": {"formation energy": -2.637, "cohesive energy": 6.22}}, {"method": "r²SCAN", "program": "ABINIT 10.8.3", "notes": ["With this program's PAW files, the formation energies of some oxides, nitrides and fluorides lay 0.04 to 0.07 eV per atom from another program's in tests."], "values": {"formation energy": -2.627}}, {"method": "r²SCAN+D3", "program": "our DFT code", "values": {"formation energy": -2.655}, "vCPU_hours": 0.1, "longest_run": "Our DFT code, r²SCAN+D3 relaxation (12 atoms, 72 k-points, 5 steps): 16 s on 4 vCPUs (AMD EPYC)"}, {"method": "r²SCAN+D4", "program": "our DFT code", "values": {"formation energy": -2.677}, "vCPU_hours": 0.12, "longest_run": "Our DFT code, r²SCAN+D4 single point (12 atoms, 256 k-points): 32 s on 4 vCPUs (Intel Xeon)"}, {"method": "r²SCAN+rVV10", "program": "our DFT code", "values": {"formation energy": -2.684, "cohesive energy": 6.41}, "vCPU_hours": 0.27, "longest_run": "Our DFT code, r²SCAN+rVV10 single point (12 atoms, 72 k-points, spin-polarised): 19 s on 4 vCPUs (AMD EPYC)"}, {"method": "SCAN", "program": "VASP 6.6.1", "values": {"formation energy": -2.607}}, {"method": "r²SCAN+rVV10, corrected for spin–orbit coupling", "program": "our DFT code", "structure_from": "r²SCAN+rVV10", "spin_orbit_shift_from": {"formation energy": "r²SCAN+rVV10+SOC in our DFT code"}, "values": {"formation energy": -2.68}, "vCPU_hours": 0.067, "longest_run": "Our DFT code, r²SCAN+rVV10+SOC single point with band energies (12 atoms, 48 k-points, bands at 17 k-points): 15 s on 16 vCPUs (AMD EPYC)"}, {"method": "r²SCAN, corrected for spin–orbit coupling", "program": "our DFT code", "structure_from": "r²SCAN", "spin_orbit_shift_from": {"formation energy": "r²SCAN+SOC in our DFT code"}, "values": {"formation energy": -2.628}, "vCPU_hours": 0.053, "longest_run": "Our DFT code, r²SCAN+SOC single point with band energies (12 atoms, 48 k-points, bands at 16 k-points): 12 s on 16 vCPUs (AMD EPYC)"}], "hybrid functionals": [{"method": "B3LYP", "program": "our DFT code", "values": {"formation energy": -2.579}, "vCPU_hours": 0.31, "longest_run": "Our DFT code, B3LYP relaxation (12 atoms, 24 k-points, 6 steps): 20 s on 16 vCPUs (AMD EPYC)"}, {"method": "HSE06", "program": "our DFT code", "values": {"formation energy": -2.447}, "vCPU_hours": 1.2, "longest_run": "Our DFT code, HSE06 relaxation (12 atoms, 24 k-points, 5 steps): 2.1 min on 16 vCPUs (Intel Xeon)"}, {"method": "HSE06", "program": "VASP 6.6.1", "values": {"formation energy": -2.449}}, {"method": "HSE06+D3", "program": "our DFT code", "values": {"formation energy": -2.462}, "vCPU_hours": 1.5, "longest_run": "Our DFT code, HSE06+D3 relaxation (12 atoms, 24 k-points, 4 steps): 3.5 min on 16 vCPUs (Intel Xeon)"}, {"method": "HSEsol", "program": "our DFT code", "values": {"formation energy": -2.521}, "vCPU_hours": 1.1, "longest_run": "Our DFT code, HSEsol single point with band energies (12 atoms, 32 k-points, bands at 9 k-points): 2.2 min on 16 vCPUs (AMD EPYC)"}, {"method": "PBE0", "program": "our DFT code", "values": {"formation energy": -2.47}, "vCPU_hours": 0.37, "longest_run": "Our DFT code, PBE0 relaxation (12 atoms, 24 k-points, 5 steps): 29 s on 16 vCPUs (Intel Xeon)"}, {"method": "r²SCAN0", "program": "our DFT code", "values": {"formation energy": -2.669}, "vCPU_hours": 0.4, "longest_run": "Our DFT code, r²SCAN0 single point with band energies (12 atoms, 32 k-points, bands at 7 k-points): 41 s on 16 vCPUs (Intel Xeon)"}, {"method": "r²SCANh", "program": "our DFT code", "values": {"formation energy": -2.646}, "vCPU_hours": 0.44, "longest_run": "Our DFT code, r²SCANh relaxation (12 atoms, 24 k-points, 6 steps): 48 s on 16 vCPUs (Intel Xeon)"}, {"method": "HSE06, corrected for spin–orbit coupling", "program": "our DFT code", "structure_from": "HSE06", "spin_orbit_shift_from": {"formation energy": "r²SCAN+SOC in our DFT code"}, "values": {"formation energy": -2.444}, "vCPU_hours": 1.9, "longest_run": "Our DFT code, HSE06+SOC single point with band energies (12 atoms, 36 k-points, bands at 3 k-points): 6.3 min on 16 vCPUs (Intel Xeon)"}]}, "without_a_value": [{"methods": ["AM05 in VASP"], "why": "It ran, and gave no value of this that we count. Its report says: Elemental O couldn't be calculated in AM05, so there is no formation energy."}, {"methods": ["r²SCAN-L in VASP"], "why": "Our set-up doesn't run it."}, {"methods": ["OFR2 in VASP"], "why": "Our set-up doesn't run it."}], "notes_on_the_results": {"notes_on_several_methods": [{"methods": ["PBE+D3", "revPBE+D3", "rVV10", "r²SCAN+D3", "r²SCAN+D4", "HSE06+D3"], "note": "Its formation energy is from fcc In (space group Fm-3m, not its usual form), bcc Ta (space group Im-3m) and O₂ molecules."}]}}